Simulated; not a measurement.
{"formula": "K4Ac3PuO8", "space_group": "R-3m", "property": "effective masses", "method": {"name": "r²SCAN without spin–orbit coupling or phonons, as the bare bands' conductivity masses, averaged over each edge's carriers at 300 K", "program": "The DFT code and BoltzTraP2 26.3.1"}, "notes": ["A carrier's mass is the harmonic mean over directions.", "The distance to the next band is the least at one k-point, among the states within 0.1 eV of the edge.", "The masses are averaged over magnetic domains.", "A density-of-states mass is that of one band with both spins which would hold as many carriers.", "The moments are held in their order, which a real crystal may have lost at 300 K. Another order, even of nearly the same energy, can halve or double a heavy mass.", "Values are capped at 50 mₑ. A heavier mass is only rough, and the interpolation's noise can make it far too light.", "The calculated cell is nearly 4 copies of a smaller one. That folds the bands, so the next band can be the same one, brought from another wavevector.", "In reality an actinide's 5f bands are much changed by spin–orbit coupling and by correlation, which are left out, so the figures for any edge that is made of them are only a rough guide.", "The remaining notes are on the crystal's structure and ground state.", "A partly filled 5f shell has several states in r²SCAN, and a calculation can end in one that is up to 0.1 eV per atom above the lowest, with another gap and another ranking of the magnetic orders.", "r²SCAN puts the filled 5f levels of plutonium too high and the empty ones too low, so the real gap may be much wider than r²SCAN's, as it was by 1.5 to 2 eV in our tests of three dioxides.", "With spin–orbit coupling a gap in r²SCAN is usually too narrow, so it needn't be nearer the real one than the gap without.", "r²SCAN can choose the wrong magnetic order, or give one to a crystal that really has none."], "caution": "Some of these results are doubtful; see the notes after them.", "values": {"electron_mass_mₑ": 4.4, "electron_masses_by_direction_mₑ": {"in the ab plane": 3.9, "along c": 5.8}, "electron_density_of_states_mass_mₑ": 2.4, "effective_density_of_conduction_states_at_300_K_per_cm3": 9.4e+19, "distance_to_the_next_conduction_band_of_its_spin_eV": 0.15, "distance_to_the_conduction_bottom_of_the_other_spin_eV": 0.1, "hole_mass_mₑ": "over 50", "hole_masses_by_direction_mₑ": {"in the ab plane": "over 50", "along c": "over 50"}, "hole_density_of_states_mass_mₑ": 11, "effective_density_of_valence_states_at_300_K_per_cm3": 9.2e+20, "distance_to_the_next_valence_band_of_its_spin_eV": 0.11, "distance_to_the_valence_top_of_the_other_spin_eV": 2.66}, "structure": {"cell": {"a": 7.583, "c": 18.749}, "sites": [["K", "3a", 0, 0, 0], ["K", "9e", 0.5, 0, 0], ["Ac", "9d", 0.5, 0, 0.5], ["Pu", "3b", 0, 0, 0.5], ["O", "6c", 0, 0, 0.2331], ["O", "18h", 0.1603, 0.8397, 0.5648]], "relaxed_in": "r²SCAN", "starting_structure": "a calculated one from the Alexandria database"}, "ground_state": {"method": "r²SCAN", "program": "dft", "energy_above_hull_meV_per_atom": 30, "magnetic_order": "ferromagnetic", "kind_of_order_is_decided_in_this_method": false}, "notes_on_the_results": {"notes": ["Holes: 67 mₑ in the ab plane and 230 along c, with a harmonic mean of 87. Their density-of-states mass, that of one band with both spins which would hold as many carriers as all their valleys do, is 11.0 mₑ. At the edge's own wavevector, the next band of its spin lies 0.11 eV lower. Among the states within 0.1 eV of the edge, that vertical distance is no smaller. The other spin's edge lies about 2.66 eV lower.", "The gap of these bands, 0.99 eV, is well under HSE06's, 2.38, so their edges may be other states than the real ones, or have other shapes.", "The remaining notes are on the crystal's structure and ground state.", "The ground state's moments on plutonium are the spins alone, without the orbital moments that spin–orbit coupling brings. The real moments on plutonium, and their order, may be quite different, or they may vanish.", "The magnetic order is undecided, since the lowest states are too close to rank with confidence. The spins lie 7.6 Å or more apart and hardly couple, so they would be paramagnetic at all but the lowest temperatures.", "A distortion to a lower symmetry shifts atoms by up to 0.01 Å, which is averaged out in the structure that is given."], "on_the_method": {"known_error": "We have no test on magnets or on bands as narrow as its electrons' and holes', whose masses depend strongly on the functional, and whose real carriers often hop as small polarons."}}, "run_times": {"this_property": ["r²SCAN single point with band energies, 6 runs (16 atoms, 5×5×5 k-mesh, spin-polarised): from 42 s (bands at 128 k-points) to 3.0 min (bands at 320 k-points) on 16 vCPUs, summing to 11 min.", "BoltzTraP2, band interpolation and Boltzmann transport (16 atoms, 13 bands, 458 irreducible k-points): 26 s on 4 vCPUs (Intel Xeon).", "Together these used 2.9 vCPU-hours."]}}